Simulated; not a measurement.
{"film": "amorphous In–Ga–Sn oxide (In:Ga:Sn = 1:1:1)", "defect": "one H in an oxygen vacancy", "series": "Single H atoms in oxygen vacancies in amorphous In–Ga–Sn oxide (In:Ga:Sn = 1:1:1), from site to site", "method": "Plane-wave PAW DFT in our DFT code, at the one k-point (¼, ¼, ¼) and at the film's own fixed lattice. r²SCAN found the structures, with the middle of a smooth cutoff at 330 eV in the searches and then at 540 eV. HSE06, DD-PBE0 and HISS are single points at those structures, at 510 eV. DD-PBE0 has 1/ε∞ = 0.269 of exact exchange, by the film's calculated ε∞, and HISS is a double range-separated hybrid. An even number of electrons was relaxed without spin, and then tested for a lower magnetic state in r²SCAN, but in the hybrids only at saddles with a narrow gap. \"HSE06, relaxed\" is no single point, but has each structure converged again in HSE06. At each charge DFT relaxed starting structures about the site, and for a full shell that stayed there a learned potential proposed more. The lowest form at the site was taken, which needn't be the lowest in the cell. Where hops were searched, it then settled, step by step, into any lower minimum that it reaches with its electrons kept, either over less than 0.2 eV or, if that minimum is no hop away, by a way no higher than its lowest hop. Values are for the settled form unless they say otherwise. Only forms with the H on metal were searched, and a hydroxyl beside trapped electrons may lie lower, as one did by 1.1 eV in r²SCAN in a cell of amorphous SnO₂. Further electrons count as the defect's if a metal within 4.2 Å of the H has a good share of them, so their trap may be a new bond beside it. Some starts at −1 moved metals, an O or the H by 1 to 3 Å to make room for one, and how fast such a form arises is unknown. The learned potential followed up only the first round of those starts, and only where that gave a new or lower form. A formation energy has the Fermi level at the conduction edge, counts O from ½O₂ and H from ½H₂ at rest, and has Kumagai and Oba's correction for a charge's images. A level (q/q′) is the Fermi level at which those charges tie. Levels are counted from the same method's conduction edge in the perfect cell, with its atoms at rest, so a negative one is in the gap and a positive one in the band. That edge is at Γ, from a 2×2×2 mesh. Electrons that spread over more than a quarter of the atoms are the band's, and give no value. Atoms' shares and charges, lengths and harmonic wavenumbers are r²SCAN's. A free energy adds the ideal gas and three modes for each atom that comes or goes, and no other change in the film's vibrations or edges. To see whether the glass itself had relaxed, each full shell's form was undone, with any missing O put back in the best of up to 25 holes. A form one hop away wasn't, and may include such a gain. It's the end of one of the lowest few hops, and others may end lower. A metal counts as bonded to O and to H within 2.65 and 2.45 Å for In, 2.35 and 2.2 Å for Ga and 2.6 and 2.35 Å for Sn. A bond to O is broken or made if it passes that by 0.15 Å on both sides. Coordinates are in Å from the O, the vacant site, the H or the middle of two H.", "film's_making": "The film is modelled by 6 cubic and periodic cells of 152 atoms, with no surface and no hydrogen of their own. They're fully oxidised (In at +3, Ga at +3, Sn at +4), so no cation dopes them, and they have no carriers. A learned potential cooled each from a melt, at 30 K/ps from 1,900 to 700 K, at no pressure. Its cations began mixed at random, and cells so small can't show whether they would separate. r²SCAN relaxed the cells to zero pressure, though a cube keeps a shear stress, mostly of 1 to 2 GPa, and aged them: it put a vacancy (neutral, and +2) or a proton at each O, or a hydride beside each metal atom, relaxed, undid that and relaxed again, and kept forms that were over 0.04 eV lower with no O–O or metal–metal bond. A wider search can still find lower ones. A sputtered or ALD film isn't made so, and its structure may differ.", "known_errors": "A random sample of defects was repeated, across some tens of amorphous oxides of In or Sn with various other cations. At the same structures, 34 r²SCAN levels differed in VASP by 0.03 eV, and 70 formation energies by 0.05 (root mean squares; 2 and 4% of the gap). From each method's conduction edge, 136 levels lay on average 0.53 eV higher in r²SCAN than in the RPA with G₀W₀'s edge, and 0.38 higher in HSE06 (20 and 14% of G₀W₀'s gap). DD-PBE0's and HISS's differed from the RPA's by 2 and 4% of it (root mean squares), though their gaps are 19 and 23% wider. None of those was a one-electron level, or that of a hydroxyl's own search. The following tests are of the same methods in amorphous In–Ga–Zn oxides, and not in this film. At 34 sites r²SCAN's search was repeated with twice the effort and another seed. Of their 60 forms, 49 kept their energy within 0.05 eV. Seven came out lower, by up to 0.4 eV (about 30% of r²SCAN's gap), and four higher, by up to 0.75. Forms in five compositions were relaxed again in cells eight times as large, in r²SCAN at the lower cutoff and with no new search. Some bare vacancies then gave their electrons to the band, and fell by 0.4 to 1.5 eV (30% of r²SCAN's gap or more), so the small cell can hold forms that a film wouldn't. They were all three neutral ones whose filled level lay within 0.3 eV of the conduction edge, three of 13 from there to 0.7, and seven of nine at +1 within 0.6, but none of 13 deeper forms. With electrons kept at the defect, 39 levels moved by 0.05 eV (root mean square; 4% of that gap), and 81 formation energies by 0.06, but 20 others, in which more than five atoms move over 0.5 Å, by 0.18 (15%). Those tests were made before starts that rearrange the film were added at −1. With about twice the starts, that form's energy then stayed within 0.05 eV at 11 of 16 sites, fell at two, by up to 0.7 eV (about half of r²SCAN's gap), and rose at three, by up to 0.5. In cells eight times as large, 20 forms with two electrons trapped beside one H were relaxed again too. Five of the nine whose filled level lay over r²SCAN's conduction edge or within 0.3 eV of it gave them to the band, but none of 11 deeper ones. With their electrons kept, their levels moved by 0.05 eV (root mean square; 3% of r²SCAN's gap).", "lab_check": "Nothing that this method gives for defects in this film has been checked against measurements. Against six measured amorphous oxides with Sn or Mg, HSE06's gaps were on average 31% too narrow, and HISS's and DD-PBE0's 12 and 15% off (root mean squares). What follows is of the same method in oxides of In, Ga and Zn alone. We found no measured thermodynamic level or formation energy of this defect in an amorphous film, so those and their trends with composition are unchecked. In crystalline ZnO, r²SCAN makes H on an O site a shallow donor, as is observed. Five of hydrogen's harmonic wavenumbers in crystalline ZnO and In₂O₃ were 5.3% from measured ones in r²SCAN (root mean square, with the stretches' anharmonicity taken out), which just misses our bar of 5%. This defect's two were 8% low and 5% high. HSE06's gap of amorphous InGaZnO₄ is 21% under measured ones, and DD-PBE0's and HISS's are 8 to 9% over.", "cell": {"atoms": "In19 Ga19 Sn19 O95", "side_Å": 12.48, "film's_density_g/cm³": 6.24}, "site": "cell 3, site 88 (In2Sn2), an O that was chosen at random, apart from its cell's others", "that_O_in_the_perfect_film": {"its_metals_(and_how_many_O_each_has)": "Sn at 2.10 Å (6 O), Sn at 2.10 Å (6 O), In at 2.23 Å (6 O), In at 2.31 Å (6 O)", "Bader_charge_e": -1.31, "electron's_potential_energy_over_the_mean_at_O_eV": -0.44, "atoms_within_3.5_Å_xyz": "O 0.00 0.00 0.00; Sn 1.26 -1.57 0.59; Sn -1.90 -0.83 -0.33; In 0.60 2.04 0.70; In 0.22 0.73 -2.18; O -0.63 -2.42 0.35; O 1.77 1.66 -0.95; O -0.77 2.44 -1.00; O -1.20 -0.82 -2.35; O 1.08 -1.09 2.59; O -2.54 -0.52 1.64; O 3.05 -0.43 0.52; O -1.27 2.25 1.81; O -3.02 0.78 -0.98; O 2.05 1.60 2.19; O 2.10 -2.56 -1.03"}, "cell's_gap_eV": {"r²SCAN": 1.54, "HSE06": 2.57, "DD-PBE0": 3.46, "HISS": 3.57, "HSE06, relaxed": 2.61}, "calculated_static_permittivity_in_the_correction": 13.7, "charges": [{"charge": "+1", "starting_structures": "28", "hydrogen_is": "H on metal", "hydrogen": [{"nearest_O_Å": 2.278, "its_metals": "Sn at 1.74 Å (5 O), In at 2.37 Å (6 O)", "Bader_charge_e": -0.43}], "from_the_chosen_site_Å": 0.79, "film's_change": {"furthest_move": "O by 1.11 Å", "move_over_0.5_Å": "2 O", "bonds_broken": "1 In–O", "bonds_made": "1 Sn–O"}, "atoms_within_3.5_Å_xyz": "H 0.00 0.00 0.00; Sn -1.31 -1.06 -0.42; O 2.13 0.31 -0.76; In 1.27 1.94 0.47; O -0.07 2.08 -1.19; O 0.20 -2.51 0.23; In 0.80 0.36 -2.50; O -0.61 1.98 1.65; O -2.02 -0.86 1.54; O -2.45 0.50 -1.14; O -0.53 -1.19 -2.47; Sn 2.16 -1.85 0.40; In -1.95 2.39 -0.23; In -1.16 0.35 3.02; O 1.84 -1.38 2.35", "H's_wavenumbers_cm⁻¹": [1814, 825, 715], "formation_energy_eV": {"r²SCAN": 3.28, "HSE06": 3.4, "DD-PBE0": 3.83, "HISS": 4.29, "HSE06, relaxed": 3.41}, "of_which_the_images'_correction_in_r²SCAN_eV": 0.1, "a_lower_form_one_hop_away": {"hop": "from H on metal to a hydroxyl", "barrier_in_r²SCAN_eV": 1.29, "formation_energy_eV": {"r²SCAN": 2.93, "HSE06": 2.98, "DD-PBE0": 3.42, "HISS": 3.95, "HSE06, relaxed": 3.01}}, "to_add_for_a_free_energy_eV": {"note": "Those two gases can't be in equilibrium together. In H₂, water sets a far lower potential for O, which wasn't calculated."}}, {"charge": "0", "starting_structures": "4, of which 2 gave electrons to the conduction band", "hydrogen_is": "H on metal", "hydrogen": [{"nearest_O_Å": 2.175, "its_metals": "Sn at 1.73 Å (5 O)", "Bader_charge_e": -0.42}], "trapped_electrons": {"of_the_highest_filled_level": "In with 6 O has 14% (and gains 0.25 e), In with 5 O has 10% (and gains 0.20 e)", "closest_of_those_metals": "In–In at 3.50 Å, against 3.38 in the perfect film"}, "from_the_chosen_site_Å": 0.87, "film's_change": {"furthest_move": "O by 2.98 Å", "move_over_0.5_Å": "5 O, 2 In and 1 Ga", "bonds_broken": "3 In–O, 1 Ga–O and 1 Sn–O", "bonds_made": "2 In–O, 1 Ga–O and 5 Sn–O"}, "trapped_electrons'_Kohn–Sham_level_eV": {"r²SCAN": 0.12, "HSE06": -0.23, "DD-PBE0": -0.97, "HISS": -0.61, "HSE06, relaxed": -0.37}, "formation_energy_eV": {"r²SCAN": 5.89, "HSE06": 5.89, "DD-PBE0": 5.99, "HISS": 6.63, "HSE06, relaxed": 5.88}}, {"charge": "−1", "starting_structures": "87, of which 60 gave electrons to the conduction band, 9 trapped their charge elsewhere in the film and 2 went to another place or bonding", "hydrogen_is": "H on metal", "hydrogen": [{"nearest_O_Å": 2.3, "its_metals": "Sn at 1.71 Å (3 O), In at 2.40 Å (5 O)", "Bader_charge_e": -0.37}], "trapped_electrons": {"of_the_highest_filled_level": "Ga with 3 O has 16% (and gains 0.52 e), Sn with 3 O has 15% (and gains 0.96 e)", "closest_of_those_metals": "Ga–Sn at 2.77 Å, against 3.57 in the perfect film"}, "from_the_chosen_site_Å": 0.98, "film's_change": {"furthest_move": "O by 2.98 Å", "move_over_0.5_Å": "4 O, 2 Sn and 1 In", "bonds_broken": "2 In–O, 2 Ga–O and 3 Sn–O", "bonds_made": "4 In–O, 1 Ga–O and 4 Sn–O"}, "atoms_within_3.5_Å_xyz": "H 0.00 0.00 0.00; Sn -1.55 -0.60 -0.40; O 2.26 0.14 -0.39; O 0.28 2.20 -0.83; In 1.04 0.33 -2.13; O 0.51 -2.40 0.46; O -1.86 -0.68 1.73; O -0.47 -0.99 -2.43; In 1.76 1.98 0.79; O -0.26 2.06 1.94; Sn 2.39 -1.72 0.70; In -1.39 2.96 0.22; In -0.92 0.46 3.23; O -2.40 -2.39 -0.56", "H's_wavenumbers_cm⁻¹": [1891, 775, 685], "trapped_electrons'_Kohn–Sham_level_eV": {"r²SCAN": -0.81, "HSE06": -1.48, "DD-PBE0": -2.3, "HISS": -2.15, "HSE06, relaxed": -1.55}, "formation_energy_eV": {"r²SCAN": 5.73, "HSE06": 5.45, "DD-PBE0": 5.13, "HISS": 5.62, "HSE06, relaxed": 5.41}, "of_which_the_images'_correction_in_r²SCAN_eV": 0.06, "to_add_for_a_free_energy_eV": {"note": "Those two gases can't be in equilibrium together. In H₂, water sets a far lower potential for O, which wasn't calculated."}}], "level_(+1/−1)_from_the_conduction_edge_eV": {"r²SCAN": 1.23, "HSE06": 1.02, "DD-PBE0": 0.65, "HISS": 0.67, "HSE06, relaxed": 1.0}, "that_level_with_the_lower_forms_one_hop_away_eV": {"r²SCAN": 1.4, "HSE06": 1.23, "DD-PBE0": 0.85, "HISS": 0.84, "HSE06, relaxed": 1.2}, "stable_charge_at_the_conduction_edge,_before_any_hop": {"r²SCAN": "+1", "HSE06": "+1", "DD-PBE0": "+1", "HISS": "+1", "HSE06, relaxed": "+1"}, "those_methods_agree_on_it": true, "formation_energy_of_this_site's_vacancy_with_no_H,_before_any_settling_elsewhere,_by_charge_eV": {"+2": {"r²SCAN": 3.29, "HSE06": 3.63, "DD-PBE0": 4.47, "HISS": 5.06, "HSE06, relaxed": 3.71}, "0": {"r²SCAN": 3.49, "HSE06": 3.41, "DD-PBE0": 3.51, "HISS": 4.22, "HSE06, relaxed": 3.39}}, "energy_of_filling_it_from_H₂,_for_each_H,_with_electrons_at_the_conduction_edge_eV": {"from charge 0 to +1": {"r²SCAN": -0.22, "HSE06": -0.01, "DD-PBE0": 0.32, "HISS": 0.07, "HSE06, relaxed": 0.02}, "from charge +2 to +1": {"r²SCAN": -0.01, "HSE06": -0.23, "DD-PBE0": -0.64, "HISS": -0.77, "HSE06, relaxed": -0.3}}, "notes": ["At charge 0, in r²SCAN, HSE06 and relaxed HSE06, the highest filled level lies over the conduction edge or within 0.6 eV of it, so in a larger cell the band may take its electrons.", "At charge −1, a start whose charge was trapped further off, and so doesn't count as this defect's, lay 1.3 eV lower in the search.", "At charge −1, a start in which the vacancy or its H went to another place or bonding lay 0.8 eV lower in the search."], "note_on_the_runs": "A run of rough relaxations has up to four, with the time of all and the steps of the longest.", "run_times": ["rough r²SCAN relaxations of a search, in our DFT code, 45 runs (152 atoms): 72 to 1,409 s each on 4 vCPUs (AMD EPYC, AMD EPYC 9755, Intel Xeon).", "relaxations with a learned potential, and not DFT, 2 runs (152 atoms): 6 to 10 s each on one shared H100.", "r²SCAN relaxation and single point, in our DFT code, 5 runs (152 atoms): 152 to 291 s each on 8 vCPUs (AMD EPYC, Intel Xeon).", "single points in HSE06, DD-PBE0, HISS, with the search for lower states, in our DFT code, 2 runs (152 atoms): 650 to 743 s each on 16 vCPUs (AMD EPYC).", "HSE06 relaxation and single point, in our DFT code, 2 runs (152 atoms): 437 to 443 s each on 16 vCPUs (AMD EPYC).", "r²SCAN force constants by finite differences, in our DFT code, 3 runs (152 atoms): 147 to 264 s each on 8 vCPUs (AMD EPYC, Intel Xeon).", "single points in HSE06, DD-PBE0, HISS, with the search for lower states, in our DFT code, 2 runs (152 atoms): 36 to 122 s each on one H100.", "HSE06 relaxation and single point, in our DFT code, 2 runs (152 atoms): 27 to 52 s each on one H100.", "the molecule O₂ in each method, in our DFT code (2 atoms): 188 s on 8 vCPUs (Intel Xeon).", "the molecule H₂ in each method, in our DFT code (2 atoms): 237 s on 8 vCPUs (Intel Xeon).", "single points in r²SCAN, HSE06, DD-PBE0, HISS, with the search for lower states, in our DFT code (152 atoms): 101 s on one H100.", "single points in HSE06, with the search for lower states, in our DFT code (152 atoms): 36 s on one H100."]}